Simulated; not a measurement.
{"formula": "BaLa5In4", "space_group": "P4/mmm", "property": "orbital make-up of the electronic states", "method": {"name": "r²SCAN, with Löwdin's projections of the states", "program": "our DFT code", "known_error": "In our tests on 61 crystals, our DFT code and VASP agreed within 0.05 eV on a centre and 1 point on a share nine times in ten, but another choice of orbitals often changes a share by 10 to 60% of itself, and typically moves a centre by 0.1 eV, or by 0.3 for an early metal's d and 0.7 for a metal's p."}, "notes": ["Our DFT code projects the states on free atoms' orbitals, made orthogonal by Löwdin's method, and our own script averages over energy, so counts and shares are approximate.", "A shell's centre is the mean energy of the middle 80% of its filled states, over all its element's atoms, and its marks are the means around their 10% and 90% points. Its count includes its share of the bonds, so a formally empty shell has one too.", "Energies are from the Fermi level, and states are counted down to −12 eV, or −17 for Ba 5p, La 5d, In 5s and In 5p. A shell may have gaps between its marks, so its centre is a mean and needn't be a level. Weight in a distant band can pull a mark far out, and the centre too.", "Densities of states are of both spins, and are converged to about 5%, except beside narrow peaks and in dips. Those at the Fermi level are averaged over about 0.1 eV, so beside a steep edge they take in its tail.", "The rest of the states lies in shells that aren't named, such as most elements' outer s, or in no orbital, as between the atoms. Most metals' empty p shells aren't projected on, so their neighbours' counts and shares take in part of that weight.", "The empty d shell of Ba is projected on for the shares, and not for the counts.", "The d shells of Ba and La are wide enough to take in part of the neighbours' states, so their weight in the filled states and at the Fermi level can be too high.", "The f shell of La is empty in the free atom, so its count is mixed in from other states, and its weight in the filled states and at the Fermi level depends much on the projection.", "These states are calculated without spin–orbit coupling, which would split Ba 5p and In 5p."], "structure": {"cell": {"a": 3.956, "c": 22.305}, "sites": [["Ba", "1a", 0, 0, 0], ["La", "1d", 0.5, 0.5, 0.5], ["La", "2h", 0.5, 0.5, 0.1489], ["La", "2h", 0.5, 0.5, 0.3233], ["In", "2g", 0, 0, 0.2317], ["In", "2g", 0, 0, 0.4116]], "relaxed_in": "r²SCAN", "starting_structure": "a calculated one from the Alexandria database"}, "values": {"filled_shells": {"Ba 5p": {"electrons_per_atom": 5.9, "centre_eV": -14.22, "lower_mark_eV": -14.6, "upper_mark_eV": -14.0}, "La 5d": {"electrons_per_atom": 2.2, "centre_eV": -1.45, "lower_mark_eV": -5.0, "upper_mark_eV": -0.2}, "La 4f": {"electrons_per_atom": 0.1, "centre_eV": -0.9, "lower_mark_eV": -3.1, "upper_mark_eV": -0.1}, "In 5s": {"electrons_per_atom": 1.2, "centre_eV": -5.35, "lower_mark_eV": -6.2, "upper_mark_eV": -3.7}, "In 5p": {"electrons_per_atom": 1.9, "centre_eV": -1.46, "lower_mark_eV": -3.3, "upper_mark_eV": -0.4}}, "states_at_the_fermi_level_per_eV_per_atom": 0.62, "mean_states_per_eV_per_atom_in_ranges_from_the_fermi_level": {"−1.5 to 0 eV": 0.88, "−0.3 to 0 eV": 1.07, "0 to 0.3 eV": 0.5, "0 to 1.5 eV": 1.46}, "shares_at_the_fermi_level_percent": {"La 5d": 54, "Ba 5d": 16, "In 5p": 15, "La 4f": 5, "In 5s": 3, "the rest": 7}, "states_at_the_fermi_level_per_eV_per_atom_of_its_element": {"Ba 5d": 0.99, "La 5d": 0.67, "La 4f": 0.066, "In 5s": 0.04, "In 5p": 0.23}}, "ground_state": {"method": "r²SCAN", "program": "our DFT code", "energy_above_hull_meV_per_atom": 90, "magnetic_order": "none"}, "notes_on_the_results": {"notes": ["Within 1.5 eV of the Fermi level the density of states, per eV and atom and averaged over about 0.1 eV, is highest (2.43) at the upper end of that range. Within 1.5 eV of the Fermi level it is lowest (0.55) at +0.20 eV."]}, "run_times": {"this_property": ["Our DFT code, r²SCAN single point with density of states, 2 runs (10 atoms, 243 k-points, 867-point k-mesh for the density of states): 15 to 32 s each on 16 vCPUs.", "Of these, the runs added for the analysis of the shells (methods run: r²SCAN) used 4.0 vCPU-minutes.", "Of these, the runs added for the analysis of the Fermi level (methods run: r²SCAN) used 8.5 vCPU-minutes.", "A calculation may also rest on runs that weren't added for it."]}}